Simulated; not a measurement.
{"formula": "NbCr2", "space_group": "Fd-3m", "property": "the elastic constants, and the bulk, shear and Young's moduli", "method": {"name": "small strains, starting from the crystal as relaxed in BLYP", "program": "our DFT code", "run_in": "BLYP", "as_run": ["Our DFT code strained the relaxed crystal, in BLYP."], "in_general": "The cell is strained slightly along each independent direction, its atoms are relaxed, and the elastic constants are read from the stresses, in the ground state's own method and magnetic order. The moduli are Hill's means for a dense polycrystal at 0 K. They say how a perfect crystal gives at first, and nothing of when it yields or breaks. Our DFT code, VASP or ABINIT gives the forces and stresses, and our own scripts fit the constants to them. Outside our DFT code they also relax the atoms, and they correct VASP's stress for its cutoff."}, "notes": ["Our DFT code strained the relaxed crystal, in BLYP."], "values": {"bulk_modulus_in_GPa": 209, "shear_modulus_in_GPa": 43, "Young's_modulus_in_GPa": 120}, "structure": {"origin_choice": 2, "cell": {"a": 7.019}, "sites": [["Nb", "8a", 0.125, 0.125, 0.125], ["Cr", "16d", 0.5, 0.5, 0.5]], "relaxed_in": "BLYP", "starting_structure": "a measured one from the Crystallography Open Database"}, "notes_on_the_results": {"notes": ["Elastic constants in GPa (atoms relaxed under strains of about 2%): C₁₁ = 256, C₁₂ = 186, C₄₄ = 48.8.", "A polycrystal, by Hill's mean: bulk modulus 209 GPa, shear modulus 42.6 GPa, Young's modulus 120 GPa, Poisson's ratio 0.40."]}, "run_times": {"this_calculation": ["Our DFT code, BLYP relaxation in a fixed cell for the elastic constants, 2 runs (6 atoms, 14×14×14 k-mesh, 3 steps): 14 to 26 s each on 16 vCPUs."]}}